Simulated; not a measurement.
{"formula": "Ag2HgSnSe2S2", "space_group": "C2", "property": "Pockels effect", "method": {"name": "r²SCAN perturbation theory for χ⁽²⁾, the Raman tensors and the Born charges, and r²SCAN+rVV10 finite displacements for the vibrations at Γ, in a clamped cell at 0 K and at low optical frequency", "program": "The DFT code, with our own scripts for combining those by Veithen, Gonze and Ghosez's formula", "known_error": "The error of these figures isn't known, since our tests against measurement counted no such run."}, "notes": ["Where a cation has a lone pair, as Pb, Bi and Sn can, r²SCAN can greatly overstate the polar distortion, as it did in PbTiO₃ and Sn₂P₂S₆.", "The values leave out spin–orbit coupling.", "The remaining notes are on the crystal's structure and ground state.", "The ground state's two gaps alone don't show whether spin–orbit coupling has inverted the bands.", "r²SCAN+rVV10 puts Cu's and Ag's filled d levels too high, so such a compound's gap is typically 0.6 to 1.1 eV too narrow, and can close."], "values": {"largest_r_pm_per_V": null, "largest_n3r_pm_per_V": null, "largest_n3r_over_the_permittivity_along_the_field_pm_per_V": null}, "structure": {"cell": {"a": 13.379, "b": 5.81, "c": 5.873, "beta": 115.6}, "sites": [["Ag", "4c", 0.2463, 0, 0.2898], ["Hg", "2a", 0, 0.5577, 0], ["Sn", "2b", 0, 0.0416, 0.5], ["Se", "4c", 0.1335, 0.7855, 0.8565], ["S", "4c", 0.1155, 0.2673, 0.3618]], "relaxed_in": "r²SCAN+rVV10", "starting_structure": "a calculated one from the Open Quantum Materials Database"}, "ground_state": {"method": "r²SCAN+rVV10", "program": "dft", "energy_above_hull_meV_per_atom": 29, "magnetic_order": "none"}, "notes_on_the_results": {"notes": ["This run failed a check, so its figures are only in these notes, as calculated, and aren't given as values. In r²SCAN+rVV10 the gap is only 0.20 eV, which is too small for us to rely on a response of third order. In r²SCAN+rVV10 the least direct gap is only 0.20 eV, which is too small for us to rely on a response of third order. In r²SCAN+rVV10 the least direct gap is only 0.20 eV, which is too small for us to rely on the response to a field.", "The electrons' response keeps r²SCAN's own gap, which is about 0.2 eV on its k-mesh, though a mesh can miss the band edges. The cell is clamped, as above its acoustic resonances, so the part that a piezoelectric strain adds is left out.", "r in pm/V, with its electrons' and its ions' parts in brackets, and x along a, y along b and z normal to both: r₄₃ = +20.4 (+5.68, +14.8), r₁₂ = +20.2 (+19.8, +0.41), r₃₂ = +16.3 (+5.54, +10.8), r₆₁ = +14.8 (+18.4, −3.62), r₄₁ = +6.50 (+1.71, +4.79), r₅₂ = +5.35 (+1.80, +3.54), and the other independent entries are smaller.", "The largest coefficient for any polarisation of the light and direction of the field is 25.5 pm/V, for light polarised at θ = 48° from z and φ = 48° from x, and a field at θ = 53° from z and φ = 51° from x. The clamped permittivity along that field is 16.2.", "Of that coefficient, taken as positive, the electrons give +13.5 pm/V and the ions +12.0. The ions' largest parts come from the vibrations at 20 cm⁻¹ (+3.79 pm/V, with its kinetic energy 49% on Ag, 35% on Hg and 12% on Se), 18 cm⁻¹ (+3.40 pm/V, with 41% on Hg, 40% on Ag and 14% on Se) and 35 cm⁻¹ (+2.32 pm/V, with 74% on Ag and 12% on S). An error of 0.06 eV/Å² in the force constants could change the largest r by up to about 3.32 pm/V.", "The electrons' refractive index n at low frequency is 3.091 for light polarised at θ = 86° from z and φ = 180° from x; 3.208 along b; 3.244 at θ = 4° from z and φ = 0° from x (x lies along a, and z is normal to a and b). A field E changes the refractive index n by −n³rE/2.", "The product n³r reaches 841 pm/V, for about the same light and field as r.", "The ratio of n³r to the clamped permittivity along the field reaches 55.4 pm/V, for light polarised at θ = 51° from z and φ = 55° from x, and a field at θ = 60° from z and φ = 25° from x. There n is 3.202, the clamped permittivity is 14.1, and r is 23.9 pm/V, of which the electrons give +14.3 pm/V and the ions +9.61. The ions' largest parts come from the vibrations at 18 cm⁻¹ (+3.02 pm/V, with its kinetic energy 41% on Hg, 40% on Ag and 14% on Se) and 20 cm⁻¹ (+2.48 pm/V, with 49% on Ag, 35% on Hg and 12% on Se). An error of 0.06 eV/Å² in the force constants could change the r in the largest n³r over the permittivity by up to about 2.53 pm/V."]}, "run_times": {"this_property": ["r²SCAN DFPT Raman tensors and χ⁽²⁾ with their ground state (8 atoms, 4×4×4 k-mesh, 8×8×8 k-mesh for the density and further k-points of its own for the field's response): 36 min on 16 vCPUs (AMD EPYC).", "r²SCAN+rVV10 finite-difference Γ-point phonons with their ground state (8 atoms, 200 k-points): 2.0 min on 16 vCPUs (AMD EPYC).", "r²SCAN DFPT permittivity and Born charges with their ground state (8 atoms, 200 k-points, 600-point k-mesh for the density and further k-points of its own for the field's response): 1.8 min on 16 vCPUs (AMD EPYC).", "Together these used 10 vCPU-hours."]}}